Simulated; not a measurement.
{"formula": "Sr2Pd3CuSb4", "space_group": "P-4m2", "property": "relaxed structure and formation energy", "method": {"name": "r²SCAN", "program": "dft", "known_error": "On compounds other than oxides and halides in our tests, it missed measured formation enthalpies by 0.06 eV per atom and volumes by 1.6% on average. Its competing phases and elements may have used any of our builds. Put on one zero, their energies agreed within 0.13 meV per atom in nine of ten, but about one magnetic run in fifty ended in another state."}, "notes": ["A learned potential took the relaxation's first steps, and DFT finished it. No distortion of lower symmetry was looked for, except any that an order of spins or orbitals brings, so the crystal may be unstable against one.", "The values with spin–orbit coupling rest on a further run, with no atom moved. All the others leave it out.", "The hull is built from a list of measured and predicted phases of these elements, in the same method. Most of those were relaxed by a learned potential and then loosely by DFT, which in a few left the potential's cell as it was.", "In our tests the cohesive energies of 22 transition metals missed by 0.4 eV per atom on average, and a compound carries its elements' errors in proportion.", "The states at the Fermi level are averaged over about 0.1 eV.", "A label such as Pd1 counts that element's sites, in the structure's order.", "The formation energy is relative to fcc Sr (ferromagnetic in r²SCAN, unlike the real metal; the moments lower that metal by about 8 meV per Sr atom), fcc Pd (ferromagnetic in r²SCAN, unlike the real metal; the moments lower that metal by about 10 meV per Pd atom), fcc Cu and rhombohedral Sb.", "Our list of phases has no other structure of this formula, so none was compared."], "structure": {"cell": {"a": 4.633, "c": 10.838}, "sites": [["Sr", "2g", 0, 0.5, 0.2399], ["Pd", "1a", 0, 0, 0], ["Pd", "2g", 0, 0.5, 0.6291], ["Cu", "1b", 0.5, 0.5, 0], ["Sb", "1c", 0.5, 0.5, 0.5], ["Sb", "1d", 0, 0, 0.5], ["Sb", "2g", 0, 0.5, 0.8742]], "relaxed_in": "r²SCAN", "before_relaxation": {"source": "a calculated one from the Alexandria database", "space_group": "P-4m2", "cell": {"a": 4.67, "c": 10.917}, "sites": [["Sr", "2g", 0, 0.5, 0.2389], ["Pd", "1a", 0, 0, 0], ["Pd", "2g", 0, 0.5, 0.6301], ["Cu", "1b", 0.5, 0.5, 0], ["Sb", "1c", 0.5, 0.5, 0.5], ["Sb", "1d", 0, 0, 0.5], ["Sb", "2g", 0, 0.5, 0.8743]]}}, "values": {"formation_energy_eV_per_atom": -0.748, "energy_above_hull_meV_per_atom": 6, "cohesive_energy_eV_per_atom": 3.74, "band_gap_eV": 0.0, "states_at_fermi_level_per_eV_per_atom": 0.38, "unenhanced_sommerfeld_coefficient_mJ_per_K2_per_mol_of_atoms": 0.89, "density_g_per_cm3": 7.46, "volume_Å3_per_atom": 23.27, "magnetic_order": "none", "formation_energy_with_spin_orbit_eV_per_atom": -0.744, "band_gap_with_spin_orbit_eV": 0.0, "states_at_fermi_level_with_spin_orbit_per_eV_per_atom": 0.38, "dimensions_of_bonding": 3, "is_polar": false, "nearest_neighbours_Å": {"Pd–Sb": 2.66, "Cu–Sb": 2.69, "Sr–Pd": 3.48}, "neighbours": {"Sr": "6 Pd (2 at 3.48 and 4 at 3.57 Å), 2 Cu at 3.48 Å and 8 Sb (4 at 3.50 and 4 at 3.65 Å) [1 more Sb at 3.96 Å]", "Pd1": "4 Sb at 2.69 Å, 4 Cu at 3.28 Å and 4 Sr at 3.48 Å", "Pd2": "5 Sb (1 at 2.66 and 4 at 2.71 Å) and 4 Sr at 3.57 Å", "Cu": "4 Sb at 2.69 Å, 4 Pd at 3.28 Å and 4 Sr at 3.48 Å", "Sb1 and Sb2": "4 Pd at 2.71 Å, 4 Sb at 3.28 Å and 4 Sr at 3.65 Å [distorted cuboctahedron]", "Sb3": "3 Pd (1 at 2.66 and 2 at 2.69 Å), 2 Cu at 2.69 Å and 4 Sr at 3.50 Å [1 more Sr at 3.96 Å]"}, "lowest_mixture_of_other_formulas": [{"formula": "SrPd2Sb2", "space_group": "P4/nmm", "share_of_atoms": 0.667, "formation_energy_eV_per_atom": -0.828, "structure_is_from": "the Materials Project"}, {"formula": "SrCuSb", "space_group": "P6_3/mmc", "share_of_atoms": 0.2, "formation_energy_eV_per_atom": -0.835, "structure_is_from": "the Materials Project"}, {"formula": "PdSb2", "space_group": "Pa-3", "share_of_atoms": 0.1, "formation_energy_eV_per_atom": -0.344, "structure_is_from": "the Materials Project"}, {"formula": "Cu", "share_of_atoms": 0.033}], "energy_above_that_mixture_meV_per_atom": 6}, "notes_on_the_results": {"notes": ["No lower state came from starting with parallel spins."]}, "run_times": {"relaxation_and_ground_state": ["The learned potential PET-MAD, first guess at the structure, which DFT may not use (10 atoms): 11 s on 4 vCPUs (AMD EPYC).", "r²SCAN single point, 5 runs (10 atoms): from 14 s (128 k-points, light settings) to 33 s (384 k-points) on 4 vCPUs, summing to 99 s.", "r²SCAN relaxation (10 atoms, 192 k-points, 4 steps): 12 s on 16 vCPUs (AMD EPYC).", "r²SCAN single point with band energies (10 atoms, 196 k-points, bands at 111 k-points): 16 s on 16 vCPUs (AMD EPYC).", "r²SCAN single point with density of states (10 atoms, 147 k-points, 1,176-point k-mesh for the density of states): 16 s on 16 vCPUs (AMD EPYC).", "r²SCAN+SOC single point with density of states (10 atoms, 147 k-points, 1,176-point k-mesh for the density of states): 54 s on 16 vCPUs (AMD EPYC).", "Together these used 33 vCPU-minutes."]}}